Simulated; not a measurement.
{"formula": "Tl2UTe2Br2", "space_group": "P-1", "property": "band gap", "method": {"name": "HSE06, without phonons or spin–orbit coupling", "program": "dft", "known_error": "We have no test on such magnets, and in our tests on four magnetic dioxides of actinides HSE06 missed the measured gap by 0.3 eV on average."}, "notes": ["Whether the gap is direct is judged in the zone of the magnetic cell, which is twice as large as the crystal's primitive cell and folds its bands.", "Spin–orbit coupling, which is left out, splits a partly filled f shell, and may change this gap markedly.", "The remaining notes are on the crystal's structure and ground state.", "A partly filled 5f shell has several states in r²SCAN, and a calculation can end in one that is up to 0.1 eV per atom above the lowest, with another gap and another ranking of the magnetic orders. An order of the 5f electrons can distort a crystal far more here than it really does: in our tests it strained a cubic one by 3.5%.", "The ground state's moments on uranium are the spins alone, without the orbital moments that spin–orbit coupling brings. The real moments on uranium, and their order, may be quite different, or they may vanish.", "r²SCAN puts the filled 5f levels of uranium too high and the empty ones too low, so the real gap may be much wider than r²SCAN's.", "r²SCAN+rVV10 can choose the wrong magnetic order, or give one to a crystal that really has none."], "caution": "The crystal's structure or ground state is in some doubt; see the notes after the results.", "structure": {"cell": {"a": 5.982, "b": 7.606, "c": 11.452, "alpha": 76.56, "beta": 89.36, "gamma": 88.06}, "sites": [["Tl", "2i", 0.4405, 0.2792, 0.4293], ["Tl", "2i", 0.441, 0.7853, 0.922], ["U", "2i", 0.0003, 0.7493, 0.2497], ["Te", "1a", 0, 0, 0], ["Te", "1g", 0, 0.5, 0.5], ["Te", "2i", 0.4998, 0.2498, 0.7494], ["Br", "2i", 0.0559, 0.4538, 0.1523], ["Br", "2i", 0.0558, 0.9547, 0.6524]], "relaxed_in": "r²SCAN+rVV10", "starting_structure": "a calculated one from the Alexandria database"}, "values": {"band_gap_eV": 1.49, "gap_type": "indirect", "least_direct_gap_eV": 1.53, "band_gap_with_spin_orbit_eV": null}, "ground_state": {"method": "r²SCAN+rVV10", "program": "dft", "energy_above_hull_meV_per_atom": 121, "band_gap_eV": 0.78, "band_gap_with_spin_orbit_eV": 0.56, "magnetic_order": "antiferromagnetic"}, "notes_on_the_results": {"notes": ["HSE06 with spin–orbit coupling isn't set up here for magnets. The change that the coupling makes in r²SCAN+rVV10 would leave a gap of 1.26 eV, but what it does to this partly filled shell there needn't hold in HSE06.", "The remaining notes are on the crystal's structure and ground state.", "The crystal's relaxation began in space group I4/mmm with 7 atoms in the primitive cell, and didn't keep that symmetry.", "The ground state's band edges weren't searched for again with spin–orbit coupling, so its gap with that may be too wide."]}, "run_times": {"this_property": ["HSE06 single point with band energies, 2 runs (28 atoms, 8 k-points, bands at 5 k-points, spin-polarised): 2.5 to 5.4 h each on 32 vCPUs (AMD EPYC).", "PBEsol+U single point, 2 runs (28 atoms, 4 k-points, spin-polarised): 38 s to 5.6 min each on 4 vCPUs (AMD EPYC).", "PBEsol+U search for the lowest filling of the orbitals (28 atoms, 4 k-points, spin-polarised, light settings): 7.9 min on 4 vCPUs (AMD EPYC).", "Together these used 255 vCPU-hours."]}}